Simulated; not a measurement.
{"formula": "Pb2Sb2O7", "space_group": "Fd-3m", "property": "plasma frequency and Fermi velocity", "method": {"name": "r²SCAN", "program": "The DFT code and BoltzTraP2 26.3.1", "known_error": "In our tests on 28 metals, its plasma frequencies missed the measured ones by 13% in the median and were mostly too high, most of all in the magnets Fe and FeSn, at 1.7 and 2.6 times the measured."}, "notes": ["BoltzTraP2 interpolated the bands from 1059 irreducible k-points. The sums over the Fermi surface are at 300 K, without spin–orbit coupling. The plasma frequency is Drude's, unscreened. All electrons are taken to have one mean free path λ, which isn't calculated. Correlations that make electrons heavier are left out.", "These are the figures of the magnetic order that is given, and can change much with that order.", "The remaining notes are on the crystal's structure and ground state.", "Without a U, r²SCAN can turn an insulating oxide or halide with moments into a metal.", "r²SCAN can give a metal moments that are too large, or that the real one lacks, and can choose the wrong order."], "caution": "The crystal's structure or ground state is in some doubt; see the notes after the results.", "values": {"plasma_frequency_eV": 1.62, "rms_fermi_velocity_1e5_m_per_s": 1.65, "resistivity_times_mean_free_path_1e-16_ohm_m2": 74.5, "spin_polarisation_of_current_percent": 6}, "structure": {"origin_choice": 2, "cell": {"a": 10.714}, "sites": [["Pb", "16c", 0, 0, 0], ["Sb", "16d", 0.5, 0.5, 0.5], ["O", "8a", 0.125, 0.125, 0.125], ["O", "48f", 0.4346, 0.125, 0.125]], "relaxed_in": "r²SCAN", "starting_structure": "a calculated one from the Materials Project"}, "ground_state": {"method": "r²SCAN", "program": "dft", "energy_above_hull_meV_per_atom": 93, "magnetic_order": "ferromagnetic", "kind_of_order_is_decided_in_this_method": false}, "notes_on_the_results": {"notes": ["The mean plasma frequency is 1.18 eV for the majority spin and 1.11 eV for the minority spin, which add in squares. In these sums the two spins have 0.02 and 0.50 states per eV and atom, with root-mean-square velocities of 6.44 and 1.15 × 10⁵ m/s. With one relaxation time, the current's spin polarisation is 6%, in favour of the majority spin.", "The remaining notes are on the crystal's structure and ground state.", "Another structure of this formula, one from the Materials Project in space group Ima2, lies 90 meV per atom below the crystal.", "The magnetic order is undecided, since no order with opposed spins was tried."]}, "run_times": {"this_property": ["r²SCAN single point with band energies, 12 runs (22 atoms, 7×7×7 k-mesh, spin-polarised): from 13 s (bands at 16 k-points) to 64 s (bands at 320 k-points) on 16 vCPUs (AMD EPYC), summing to 8.2 min.", "BoltzTraP2, band interpolation and Boltzmann transport, 6 runs (22 atoms): from 6 s (6 bands, 16 irreducible k-points) to 22 s (7 bands, 1,059 irreducible k-points) on 4 vCPUs (AMD EPYC), summing to 54 s.", "Together these used 2.3 vCPU-hours."]}}